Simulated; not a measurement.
{"formula": "Ce2PuHf3N6", "space_group": "C2/m", "property": "magnetic ground state among collinear orders", "method": {"name": "r²SCAN", "program": "dft", "known_error": "On compounds of Ce, Yb and the actinides in our tests, it told rightly whether a magnet has a net moment or is an antiferromagnet in 29 of 41, and gave moments to 30 of 43 that have no magnetic order."}, "notes": ["The moments are spins alone, and a site's is that within a sphere whose radius is about 0.4 of its atom's shortest bond.", "A label such as N3 counts that element's sites, in the structure's order.", "The values with spin–orbit coupling rest on a further run, with no atom moved and the spins started along c. All the others leave it out. A small change in an actinide's spin doesn't show that the coupling matters little.", "r²SCAN leaves the 4f electron of trivalent Ce at the Fermi level, which can make an insulator a metal. A partly filled 4f shell has several states in r²SCAN, and a calculation can end in one that is up to 0.1 eV per atom above the lowest.", "A partly filled 5f shell has several states in r²SCAN, and a calculation can end in one that is up to 0.1 eV per atom above the lowest, with another gap and another ranking of the magnetic orders. In our tests, r²SCAN's volumes for metals with moments on plutonium ran from 6% too small to 10% too large.", "The moments on plutonium are the spins alone, without the orbital moment, which opposes the spin and is usually as large or larger. The real moments on plutonium, and their order, may be quite different, and in many such metals they vanish. With five 5f electrons plutonium's real moment is about 1 μB at most, and with six it is zero, so a larger spin here doesn't mean a larger real moment.", "DFT can miss strong correlation in the 5f bands of plutonium, so the real states at the Fermi level may be quite different.", "r²SCAN can give a metal moments that are too large, or that the real one lacks, and can choose the wrong order.", "The moment on Ce is the spin alone, without the orbital moment, which opposes the spin and is usually larger."], "caution": "Some of these results are doubtful; see the notes after them.", "structure": {"cell": {"a": 14.924, "b": 3.289, "c": 6.887, "beta": 107.01}, "sites": [["Ce", "4i", 0.3329, 0, 0.6664], ["Pu", "2a", 0, 0, 0], ["Hf", "2c", 0, 0, 0.5], ["Hf", "4i", 0.334, 0, 0.1657], ["N", "4i", 0.157, 0, 0.6066], ["N", "4i", 0.1754, 0, 0.0607], ["N", "4i", 0.4909, 0, 0.2716]], "relaxed_in": "r²SCAN", "starting_structure": "a calculated one from the Alexandria database"}, "values": {"magnetic_order": "antiferromagnetic", "kind_of_order_is_decided_in_this_method": false, "net_moment_μB_per_formula_unit": 0.0, "site_moments_μB": {"Ce": [0.52, -0.52], "Pu": [4.46, -4.46], "N3": [0.06, -0.06]}, "with_spin_orbit": {"sizes_of_spin_moments_μB": {"Ce": 0.45, "Pu": 4.21}}, "without_it_on_the_same_k_points": {"sizes_of_spin_moments_μB": {"Ce": 0.51, "Pu": 4.45}}, "list_of_orders": [{"order": "parallel spins (0.3 μB on Ce)", "energy_meV_per_magnetic_atom": -1.7}, {"order": "the ground state's order (spins opposed in none of the Pu–Pu pairs at 3.29 Å, all at 6.88 Å, half of the Ce–Ce pairs at 3.29 Å and none of the Ce–Pu pairs at 3.29 Å)", "energy_meV_per_magnetic_atom": -1.6}, {"order": "spins opposed in none of the Pu–Pu pairs at 3.29 Å, all at 6.88 Å, none of the Ce–Ce pairs at 3.29 Å and all of the Ce–Pu pairs at 3.29 Å (0.3 μB on Ce)", "energy_meV_per_magnetic_atom": -0.5}, {"order": "parallel spins (0.4 μB on Ce)", "energy_meV_per_magnetic_atom": 0}, {"order": "spins opposed in all of the Pu–Pu pairs at 3.29 Å, all at 6.88 Å, 3/4 of the Ce–Ce pairs at 3.29 Å and half of the Ce–Pu pairs at 3.29 Å (0.3 μB on Ce)", "energy_meV_per_magnetic_atom": 11.2}]}, "ground_state": {"method": "r²SCAN", "program": "dft", "energy_above_hull_meV_per_atom": 11}, "notes_on_the_results": {"notes": ["By their coarse meshes of k-points, the list's energies can be several meV off.", "The magnetic order is undecided, since the lowest states are too close to rank with confidence. One of them has a net moment of 5.5 μB per formula unit, and the values are for another. Pu spins are parallel out to 6.58 Å, and opposed in all of the Pu–Pu pairs at 6.89 Å and in half at 7.64 Å. Ce spins are opposed in half of the Ce–Ce pairs at 3.29 Å. The spins form (001) layers 2.2 Å apart, three up and three down.", "This is the lowest state found from 14 collinear starts. The list's distances and energies, per Ce or Pu atom, are from rougher runs with fewer k-points, on the structure relaxed from parallel spins. With the two compared states relaxed and with the full k-points, this state lies 1.7 meV per Ce or Pu atom below parallel spins. The list leaves out further states, from 0.0 up."]}}